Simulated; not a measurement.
{"formula": "ScPdGa2", "space_group": "Cmcm", "property": "optical response and colour of a metal", "method": {"name": "r²SCAN", "program": "dft", "known_error": "In our tests on 21 metals, its reflectance near 633 nm missed the measured one by 4 percentage points in the median, but by 19 to 28 in copper, TiN and AuAl₂, and in an earlier test by 38 in VN."}, "notes": ["The spectrum is that of independent particles, without local fields or spin–orbit coupling. The free electrons' damping isn't calculated, but taken as 0.1 eV. The transitions between bands are smeared by 0.1 eV, and their lifetimes, which would smooth peaks and dips, are left out.", "A reflectance is a flat surface's at normal incidence, and the colour is that of its mirror reflection in daylight. They and ε are means over polarisations. The film is free-standing and has that mean ε, and the sunlight is AM1.5G. The sphere is far smaller than the wavelength, and a value for a range is a mean over photon energy.", "The lowest plasmon is taken as the first energy at which ε₁ rises through zero with an ε₂ under 2, or under 5 if that zero is sharp. The strongest peak of energy loss can lie far higher. Over 8 eV ε₁ often grazes zero, so the plasmon can be many eV wide, and another zero could have counted. Its energy hasn't been tested against measurement."], "values": {"unscreened_plasma_energy_of_free_electrons_eV": 4.36, "least_unscreened_plasma_energy_over_polarisations_eV": 4.08, "polarisation_of_plasmon_and_onset": "along a", "lowest_plasmon_eV": 14.13, "interband_onset_eV": null, "reflectance_percent": {"450 nm": 49, "550 nm": 51, "633 nm": 54, "650 nm": 54}, "permittivity_at_633_nm": {"ε1": -0.7, "ε2": 20}, "interband_ε2": {"0.5 eV": 40, "0.75 eV": 25, "1 eV": 29, "1.25 eV": 30, "1.5 eV": 25, "2 eV": 20, "3 eV": 12, "5 eV": 8.9}, "plasmonic_quality_−ε1/ε2_at_633_nm": 0.03, "colour_CIELAB": {"L*": 77, "a*": 0, "b*": 2, "C*": 2}, "sunlight_absorbed_by_an_opaque_piece_percent": 43, "daylight_through_a_10_nm_film_percent": 25, "width_of_hyperbolic_range_eV": 0.0, "absorption_of_a_small_sphere_in_water_um2_per_um3": {"400 to 700 nm": 16, "700 to 1350 nm": 5.6}, "mean_interband_ε2_from_800_to_2500_nm": 29}, "structure": {"cell": {"a": 4.252, "b": 9.793, "c": 6.449}, "sites": [["Sc", "4c", 0, 0.0842, 0.25], ["Pd", "4c", 0, 0.7982, 0.25], ["Ga", "8f", 0, 0.3725, 0.0496]], "relaxed_in": "r²SCAN", "starting_structure": "a calculated one from the Alexandria database"}, "ground_state": {"method": "r²SCAN", "program": "dft", "energy_above_hull_meV_per_atom": 0, "magnetic_order": "none"}, "notes_on_the_results": {"notes": ["The free electrons' plasma energy is 4.36 eV (4.7 along a, 4.2 along b and 4.1 along c). The plasmon is given for light polarised along a, where the crystal conducts best. That polarisation's ε₁ first rises through zero at 1.54 eV, but with an ε₂ of 15 that is too damped to count as a plasmon. The lowest zero that is sharp, or has little loss, is the plasmon at 14.13 eV.", "For light polarised along a, the ε₂ of the transitions between bands is already over 1 at 0.3 eV, the lowest energy that is looked at, so no onset is given. A clear window, in which it stays under 1 just above the plasmon, is looked for only where the plasmon lies under 5 eV.", "At 633 nm, by axis, ε is 1.4 + 16i along a, −2.4 + 24i along b and −1.1 + 21i along c. Depending on the polarisation, it reflects 48% along a, 58% along b and 55% along c, a contrast of 10 points.", "The absorption of a small sphere of it in water has no strong, clear peak between 0.5 and 5 eV, but rises to 56 μm² per μm³ by 5 eV. The sphere's plasmon needs ε₁ near −3.5 and a small ε₂.", "From 2.61 eV to 3.91 eV, ε₁ is negative for one polarisation and positive for another, and that is the widest of several such stretches. But to count as hyperbolic it has to be larger in size than ε₂ in both, and no such range is 0.05 eV wide. Within that stretch it comes nearest at 3.05 eV, where ε is 4.2 + 10i along a, −3.7 + 8.9i along b and 0.23 + 16i along c."]}, "run_times": {"this_property": ["r²SCAN single point with independent-particle optics (8 atoms, 480 k-points, 61 empty bands, k·p interpolation between the k-points): 31 min on 4 vCPUs (AMD EPYC)."]}}